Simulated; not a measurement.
{"formula": "Ba2SrSiO", "space_group": "P4/mmm", "property": "orbital make-up of the electronic states", "method": {"name": "r²SCAN+rVV10, with Löwdin's projections of the states", "program": "our DFT code", "known_error": "In our tests on 61 crystals, our DFT code and VASP agreed within 0.05 eV on a centre and 1 point on a share nine times in ten, but another choice of orbitals often changes a share by 10 to 60% of itself, and typically moves a centre by 0.1 eV, or by 0.3 for an early metal's d and 0.7 for a metal's p."}, "notes": ["Our DFT code projects the states on free atoms' orbitals, made orthogonal by Löwdin's method, and our own script averages over energy, so counts and shares are approximate.", "A shell's centre is the mean energy of the middle 80% of its filled states, over all its element's atoms, and its marks are the means around their 10% and 90% points. Its count includes its share of the bonds, so a formally empty shell has one too.", "What a shell has below the lowest energy that is counted, as in the 2s bands of N, O and F, is left out, so its count can be short.", "Energies are from the Fermi level, and states are counted down to −12 eV, or −17 for Ba 5p. A shell may have gaps between its marks, so its centre is a mean and needn't be a level. Weight in a distant band can pull a mark far out, and the centre too.", "Densities of states are of both spins, and are converged to about 5%, except beside narrow peaks and in dips. Those at the Fermi level are averaged over about 0.1 eV, so beside a steep edge they take in its tail.", "The rest of the states lies in shells that aren't named, such as most elements' outer s, or in no orbital, as between the atoms. Most metals' empty p shells aren't projected on, so their neighbours' counts and shares take in part of that weight.", "The empty d shells of Ba and Sr are projected on for the shares, and not for the counts.", "The d shells of Ba and Sr are wide enough to take in part of the neighbours' states, so their weight at the Fermi level can be too high.", "These states are calculated without spin–orbit coupling, which would split Ba 5p."], "caution": "The crystal's structure or ground state is in some doubt; see the notes after the results.", "structure": {"cell": {"a": 5.31, "c": 5.103}, "sites": [["Ba", "2e", 0, 0.5, 0.5], ["Sr", "1a", 0, 0, 0], ["Si", "1c", 0.5, 0.5, 0], ["O", "1b", 0, 0, 0.5]], "relaxed_in": "r²SCAN+rVV10", "starting_structure": "a calculated one from the Alexandria database"}, "values": {"filled_shells": {"Ba 5p": {"electrons_per_atom": 5.9, "centre_eV": -13.96, "lower_mark_eV": -14.5, "upper_mark_eV": -13.5}, "Si 3p": {"electrons_per_atom": 4.2, "centre_eV": -1.13, "lower_mark_eV": -1.8, "upper_mark_eV": -0.6}, "O 2p": {"electrons_per_atom": 5.3, "centre_eV": -4.26, "lower_mark_eV": -4.9, "upper_mark_eV": -3.5}}, "states_at_the_fermi_level_per_eV_per_atom": 0.018, "mean_states_per_eV_per_atom_in_ranges_from_the_fermi_level": {"−1.5 to 0 eV": 0.59, "−0.3 to 0 eV": 0.03, "0 to 0.3 eV": 0.057, "0 to 1.5 eV": 0.45}, "shares_at_the_fermi_level_percent": {"Ba 5d": 51, "Si 3p": 27, "Sr 4d": 17, "the rest": 6}, "states_at_the_fermi_level_per_eV_per_atom_of_its_element": {"Ba 5d": 0.023, "Sr 4d": 0.015, "Si 3p": 0.024, "O 2p": 0.0}}, "ground_state": {"method": "r²SCAN+rVV10", "program": "our DFT code", "energy_above_hull_meV_per_atom": 78, "magnetic_order": "none"}, "notes_on_the_results": {"notes": ["Within 1.5 eV of the Fermi level the density of states, per eV and atom and averaged over about 0.1 eV, is highest (1.05) at −1.10 eV. It stays above half of that from −1.48 to −0.53 eV. Within 1.5 eV of the Fermi level it is lowest (0.012) at −0.05 eV.", "The remaining notes are on the crystal's structure and ground state.", "The ground state's bands, in r²SCAN+rVV10, touch or overlap only slightly, and that functional can close a real gap."]}, "run_times": {"this_property": ["Our DFT code, r²SCAN+rVV10 single point with density of states, 2 runs (5 atoms, 7×7×7 k-mesh, 13×13×13 k-mesh for the density of states): 11 s each on 16 vCPUs (Intel Xeon).", "Of these, the runs added for the analysis of the shells (methods run: r²SCAN+rVV10) used 2.9 vCPU-minutes.", "Of these, the runs added for the analysis of the Fermi level (methods run: r²SCAN+rVV10) used 2.9 vCPU-minutes.", "A calculation may also rest on runs that weren't added for it."]}}